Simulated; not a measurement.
{"subject": "Segregation of N as an interstitial to the Σ5 (210)[001] symmetric tilt boundary of NiAl (CsCl type)", "series": ["Guests as interstitials at the Σ5 (210)[001] symmetric tilt boundary of NiAl (CsCl type), in which the guest changes", "N as an interstitial at the grain boundaries of NiAl (CsCl type), in which the boundary changes"], "method": "Plane-wave PAW r²SCAN, at a cutoff of 510 eV, with no spin–orbit coupling, zero-point energy or entropy. The periodic cell has 176 sites and one guest for every 0.73 nm² of the boundary, 8.6 Å from its images. Its size is fixed, and its second boundary, whose atoms are held, is 14.4 Å away. The learned potential PET-MAD proposed forms at the boundary from 66 starts. r²SCAN relaxed 6 of those forms, mostly the likeliest to be lowest. The perfect crystal, in a cell of 128 sites, was searched likewise. Throughout, the perfect crystal included, the guest is an added atom. It may prefer another sort of site, which isn't compared here. A guest beside a vacancy wasn't tried, and a large one may lie lower there. Relaxations ran to 0.015 eV/Å, looser than the program's default, on 5 k-points with a Gaussian smearing of 0.25 eV. Each energy is a single point on 27 k-points, at a smearing of 0.15 eV, with a search for lower electronic states, extrapolated to no smearing. In those the program solves a few k-points and interpolates to the rest, which isn't its default, and the search's trials take a coarser mesh. The other cells' meshes are about as dense. The other methods are such single points on r²SCAN's lowest structures, scaled to their own volume of NiAl: PBEsol (480 eV, lengths × 0.9993) and RPBE (480 eV, lengths × 1.0186). Neighbours are an element's atoms up to 1.25 times as far as its nearest. A segregation energy is a form's energy less that of the guest's lowest form in the perfect crystal, so a negative one means that the boundary binds it. Whether the guest would dissolve or precipitate isn't tested.", "known_errors": "In our tests on 6 cases in conducting compounds, twice the area moved the lowest segregation energy by 0.03 eV on average (3% of the mean size, and at most 0.05 eV), and the change in the work of separation by 0.02 eV on average (2% of the mean size, and at most 0.03 eV). Harder searches on other potentials found a form over 0.05 eV lower, in the bulk or at the boundary, in 1 of 20 random cases, and on the faces in 1 of 20. The wider cells were of NiAl, RuAl and TiN, the searches were in those, ZrN and TaN, and neither had a silicide or an antisite. An added guest in a conducting compound has many forms. ", "lab_check": "Too few measurements could be compared to pass or fail our segregation energies in conducting compounds. Against the only one, a loosely measured free energy in NiAl, r²SCAN bound the guest too strongly, by 438% of the measured size.", "clean_boundary": {"method": "r²SCAN", "crystal": "CsCl type", "sigma": 5, "disorientation_deg": 36.87, "energy_J_m2": 1.189, "excess_volume_A": 0.34, "work_of_separation_J_m2": 3.28, "roomiest_hole_radius_A": 1.98, "roomiest_hole_radius_in_the_bulk_A": 1.6, "repeat_in_coincidence_cells": 1, "found_by": "A search of 932 trials on interatomic potentials, ranked by the learned PET-MAD, varied the grains' slide, the boundary's number of atoms and its repeat, at the crystal's composition. r²SCAN relaxed the lowest candidates, and this is the lowest of those that ended soundly, or the simplest that ties with it."}, "in_the_perfect_crystal": [{"form": "interstitial", "r²SCAN": {"nearest_site_of_the_clean_cell_A": 1.43, "guest_to_neighbours_A": {"Ni": [1.85, 1.85], "Al": [1.98, 1.98, 1.98, 1.98]}, "guest_Voronoi_volume_A3": 7.3, "largest_move_of_the_host_A": 0.42, "guest_Bader_charge_e": -2.29}}, {"form": "interstitial", "r²SCAN": {"nearest_site_of_the_clean_cell_A": 1.43, "guest_to_neighbours_A": {"Al": [1.79, 1.79], "Ni": [2.0, 2.0, 2.0, 2.0]}, "guest_Voronoi_volume_A3": 7.2, "largest_move_of_the_host_A": 0.35, "guest_Bader_charge_e": -1.92, "above_the_lowest_eV": 0.16}}], "at_the_boundary": [{"form": "interstitial, on the plane", "such_places_per_nm2": 5.45, "r²SCAN": {"nearest_site_of_the_clean_cell_A": 1.67, "guest_to_neighbours_A": {"Al": [1.87, 1.89, 1.89, 2.0], "Ni": [2.04]}, "guest_Voronoi_volume_A3": 9.1, "largest_move_of_the_host_A": 0.22, "guest_Bader_charge_e": -2.42, "segregation_energy_eV": -1.76}}, {"form": "interstitial, 1.0 Å from the plane", "such_places_per_nm2": 5.45, "r²SCAN": {"nearest_site_of_the_clean_cell_A": 1.72, "guest_to_neighbours_A": {"Al": [1.95, 2.02, 2.02, 2.06, 2.06], "Ni": [1.96]}, "guest_Voronoi_volume_A3": 8.3, "largest_move_of_the_host_A": 0.25, "guest_Bader_charge_e": -2.51, "segregation_energy_eV": -1.62}}, {"form": "interstitial, 0.3 Å from the plane", "such_places_per_nm2": 5.45, "r²SCAN": {"nearest_site_of_the_clean_cell_A": 1.51, "guest_to_neighbours_A": {"Al": [1.83, 1.91, 1.91], "Ni": [1.99, 1.99]}, "guest_Voronoi_volume_A3": 9.1, "largest_move_of_the_host_A": 0.33, "guest_Bader_charge_e": -2.13, "segregation_energy_eV": -1.34}}, {"form": "interstitial, 0.7 Å from the plane", "such_places_per_nm2": 5.45, "r²SCAN": {"nearest_site_of_the_clean_cell_A": 1.7, "guest_to_neighbours_A": {"Al": [1.88, 1.96, 1.96], "Ni": [1.91, 2.05, 2.05]}, "guest_Voronoi_volume_A3": 8.2, "largest_move_of_the_host_A": 0.19, "guest_Bader_charge_e": -2.09, "segregation_energy_eV": -1.2}}, {"form": "interstitial, 0.5 Å from the plane", "such_places_per_nm2": 5.45, "r²SCAN": {"nearest_site_of_the_clean_cell_A": 1.9, "guest_to_neighbours_A": {"Al": [2.0, 2.01, 2.01], "Ni": [2.08, 2.08, 2.25, 2.25, 2.39]}, "guest_Voronoi_volume_A3": 8.1, "largest_move_of_the_host_A": 0.17, "guest_Bader_charge_e": -1.93, "segregation_energy_eV": -0.64}}, {"form": "interstitial, 0.9 Å from the plane", "such_places_per_nm2": 5.45, "r²SCAN": {"nearest_site_of_the_clean_cell_A": 1.47, "guest_to_neighbours_A": {"Ni": [1.82, 1.85], "Al": [1.9, 1.92, 1.92]}, "guest_Voronoi_volume_A3": 8.6, "largest_move_of_the_host_A": 0.36, "guest_Bader_charge_e": -2.1, "segregation_energy_eV": -0.63}}], "lowest_form": {"segregation_energy_eV": {"r²SCAN": -1.76, "PBEsol": -1.58, "RPBE": -1.63}, "agreement": "The methods agree on the sign. In r²SCAN, PBEsol and RPBE the boundary binds the guest. They span 0.18 eV, or 10% of the largest."}, "cohesion": {"method": "The cell is parted at the weakest cut that was found for the clean boundary (others may be as weak) by 13 Å of vacuum, with a dipole correction, and relaxed. The change in the work of separation is the guest's energy on the faces less that in its lowest form at the boundary (Rice and Wang's measure), so a positive one strengthens it and a negative one embrittles it. This is ideal brittle parting, with no plasticity, and it matters only as far as the guest gathers there. r²SCAN relaxed 4 of the potential's forms on the faces.", "lab_check": "Too few measurements could be compared to pass or fail our changes to cohesion in conducting compounds. r²SCAN had the right sign for 0 of 2 guests that mechanical tests find to strengthen NiAl's boundaries, or for 2 of 2 with the guest left where the cut finds it. No other compound was checked.", "doubts": ["Some of these results are doubtful; see the notes after them."], "with_the_guest_in_its_lowest_form_on_or_just_under_either_face": {"form": "added, in the outermost plane of a face that ends in Al", "r²SCAN": {"guest_to_neighbours_A": {"Al": [1.96, 1.96, 2.04, 2.04], "Ni": [2.09]}, "largest_move_of_the_host_A": 0.28, "guest_Bader_charge_e": -2.35, "change_in_work_function_eV": -0.05, "segregation_energy_eV": -2.34}, "change_in_work_of_separation_eV_per_guest": {"r²SCAN": -0.58, "PBEsol": -0.64, "RPBE": -0.54}, "at_this_coverage": {"r²SCAN": {"J_m2": -0.13, "percent_of_the_clean_work": -3.9}}, "agreement": "The methods agree on the sign. In r²SCAN, PBEsol and RPBE it lowers the work of separation of the boundary. They span 0.10 eV, or 16% of the largest."}, "with_the_guest_left_where_that_cut_finds_it": "the same form", "notes_on_the_results": {"doubts": ["In r²SCAN, on the faces, the cell without the guest is magnetic, which may be an artefact."]}}, "structure": {"about": "The lowest form at the boundary, relaxed in r²SCAN, in Å, from the guest outwards. The boundary is normal to z.", "cell": [[5.728, 6.404, 0.0], [-5.728, 6.404, 0.0], [0.0, 0.0, 28.848]], "atoms": "N 0.00 0.00 0.00; Al 0.00 -1.67 0.84; Al 1.49 0.76 -0.88; Al -1.49 0.76 -0.88; Al 0.00 0.99 1.74; Ni 0.00 -1.17 -1.67; Ni 0.00 2.78 -0.46; Ni 1.50 -0.83 2.70; Ni -1.50 -0.83 2.70; Ni 0.00 1.44 -2.86; Al 2.92 -1.55 0.74; Al -2.92 -1.55 0.74; Ni -2.89 -1.15 -1.65; Ni 2.89 -1.15 -1.65; Al 2.87 1.10 1.88; Al -2.87 1.10 1.88; Ni 1.37 3.01 1.56; Ni -1.37 3.01 1.56; Al 1.44 -0.48 -3.49; Al -1.44 -0.48 -3.49; Ni 0.00 -3.86 -0.37; Ni 2.88 2.61 -0.39; Ni -2.88 2.61 -0.40; Ni 1.48 -3.33 1.60; Ni -1.48 -3.33 1.60; Al -1.42 -3.06 -2.17; Al 1.42 -3.06 -2.17; Al 1.45 3.34 -2.22; Al -1.45 3.34 -2.22; Ni 2.89 1.40 -2.81; Ni -2.89 1.40 -2.81; Al 0.00 -2.73 3.38; Al -4.29 0.66 -0.78; Al 4.29 0.66 -0.78; Ni 1.40 1.67 3.86; Ni -1.40 1.67 3.86; Al 0.00 -0.20 4.57; Ni 0.00 -2.41 -4.08; Al 0.00 4.91 0.74; Al 0.00 3.69 3.37; Ni 4.31 -0.78 2.65; Ni -4.32 -0.78 2.65; Al 2.91 -2.74 3.38; Al -2.92 -2.74 3.38; Ni 0.00 0.17 -5.38; Al 1.45 2.07 -4.76; Al -1.44 2.07 -4.76; Al 2.88 -0.16 4.59; Al -2.88 -0.16 4.59; Ni 0.00 5.27 -1.65; Ni -2.85 -2.42 -4.12; Ni 2.85 -2.42 -4.12; Al 4.30 -0.50 -3.50; Al -4.30 -0.50 -3.50; Al 0.00 -5.26 1.88; Ni 0.00 -5.02 -2.78; Ni 0.00 3.99 -4.13; Ni -1.46 -2.08 5.24; Ni 1.46 -2.08 5.24; Ni 2.87 0.16 -5.38; Ni -2.87 0.16 -5.38; Ni -1.45 -4.68 3.90; Ni 1.45 -4.68 3.90; Al 0.00 2.39 5.84; Al -1.42 -1.78 -6.04; Al 1.42 -1.78 -6.04; Al -1.42 -4.34 -4.74; Al 1.42 -4.34 -4.74; Ni 1.42 0.49 6.47; Ni -1.42 0.49 6.47; Al 2.84 2.40 5.84; Al -2.84 2.40 5.84; Ni 1.41 4.35 5.26; Ni -1.41 4.35 5.26; Al 0.00 -4.00 5.85; Ni 0.00 2.70 -6.68; Al 0.00 -1.44 7.14; Al -1.43 0.76 -7.30; Al 1.44 0.76 -7.30; Ni 0.00 -3.71 -6.68; Al -1.44 4.62 -6.05; Al 1.44 4.62 -6.05; Ni -2.88 2.70 -6.67; Ni 2.88 2.70 -6.67; Al 0.00 6.26 4.58; Ni 4.29 0.52 6.48; Ni -4.29 0.52 6.48; Al -2.87 -1.43 7.15; Al 2.87 -1.43 7.15; Ni 0.00 -1.17 -7.98; Ni 0.00 -6.26 -5.38; Ni 1.42 3.04 7.78; Ni -1.42 3.04 7.78; Al 0.00 1.12 8.41; Al -4.30 0.76 -7.30; Al 4.30 0.76 -7.30; Ni -2.86 -1.17 -7.99; Ni 2.86 -1.17 -7.99; Ni -1.44 -3.36 7.78; Ni 1.44 -3.36 7.78; Al 0.00 4.99 7.16; Al -2.86 1.13 8.41; Al 2.86 1.13 8.41; Ni -1.43 -0.81 9.06; Ni 1.43 -0.81 9.06; Al -1.43 -3.08 -8.60; Al 1.43 -3.08 -8.60; Ni 0.00 1.38 -9.21; Al -1.43 3.32 -8.60; Al 1.44 3.32 -8.60; Ni 0.00 5.23 -7.99; Ni -2.86 1.38 -9.21; Ni 2.87 1.38 -9.21; Al 0.00 -5.27 8.41; Al -1.43 -0.52 -9.89; Al 1.43 -0.52 -9.89; Ni -4.29 -0.80 9.07; Ni 4.30 -0.80 9.07; Al 0.00 -2.71 9.70; Al 0.00 3.70 9.71; Al -2.86 -2.71 9.70; Al 2.87 -2.71 9.71; Ni 0.00 -5.03 -9.21; Ni -1.43 1.79 10.34; Ni 1.43 1.79 10.34; Al -4.29 -0.52 -9.89; Al 4.30 -0.52 -9.89; Ni 0.00 -2.40 -10.55; Al 0.00 -0.14 10.94; Ni -2.86 -2.40 -10.55; Ni 2.87 -2.40 -10.55; Ni 0.00 4.00 -10.54; Al -2.86 -0.14 10.94; Al 2.86 -0.14 10.94; Al -1.43 2.02 -11.08; Al 1.44 2.02 -11.08; Ni -1.43 -4.62 10.34; Ni 1.44 -4.62 10.34; Ni 0.00 0.10 -11.83; Ni -1.43 -2.02 11.64; Ni 1.43 -2.02 11.64; Al -1.43 -4.38 -11.08; Al 1.43 -4.38 -11.08; Ni -2.86 0.10 -11.83; Ni 2.87 0.10 -11.83; Al 0.00 2.44 12.27; Ni -1.43 4.38 11.65; Ni 1.44 4.38 11.64; Al 0.00 6.27 10.94; Al -1.43 -1.80 -12.58; Al 1.43 -1.80 -12.58; Al -2.86 2.44 12.27; Al 2.87 2.44 12.27; Ni -1.43 0.52 12.77; Ni 1.43 0.52 12.77; Al 0.00 -3.96 12.27; Ni 0.00 2.66 -12.86; Ni 0.00 -3.75 -12.86; Ni 0.00 -6.31 -11.83; Ni -2.86 2.66 -12.86; Ni 2.87 2.66 -12.86; Al -1.43 4.60 -12.58; Al 1.43 4.60 -12.58; Ni -4.29 0.52 12.77; Ni 4.30 0.52 12.77; Al 0.00 -1.29 13.63; Al -1.43 0.88 -13.72; Al 1.43 0.88 -13.72; Al -2.86 -1.29 13.63; Al 2.87 -1.29 13.63; Al -4.29 0.88 -13.72; Al 4.30 0.88 -13.72; Ni -1.43 3.20 14.04; Ni 1.43 3.20 14.04; Ni -1.43 -3.20 14.04; Ni 1.43 -3.20 14.04; Al 0.00 5.11 13.63"}, "run_times": ["relaxations with the learned potential PET-MAD, which propose the guest's sites, 3 runs (128 to 176 atoms): 113 to 465 s each on 16 vCPUs (AMD EPYC, Intel Xeon).", "r²SCAN relaxation, 12 runs (128 to 177 atoms): 128 to 361 s each on 8 vCPUs (AMD EPYC).", "r²SCAN single point, with a search for lower electronic states, in the DFT code, 5 runs (128 to 177 atoms): 34 to 147 s each on one H200.", "PBEsol stresses of the perfect crystal, for its lattice, in the DFT code (2 atoms): 5 s on 16 vCPUs (AMD EPYC).", "PBEsol single point, with a search for lower electronic states, in the DFT code (129 atoms): 22 s on one H100.", "PBEsol single point, with a search for lower electronic states, in the DFT code, 5 runs (128 to 177 atoms): 19 to 40 s each on one H200.", "RPBE stresses of the perfect crystal, for its lattice, in the DFT code (2 atoms): 7 s on 16 vCPUs (AMD EPYC).", "RPBE single point, with a search for lower electronic states, in the DFT code, 2 runs (128 to 129 atoms): 21 to 23 s each on one H100.", "r²SCAN single point, with a search for lower electronic states, in the DFT code, 7 runs (176 to 177 atoms): 602 to 1,462 s each on 16 vCPUs (AMD EPYC, Intel Xeon).", "RPBE single point, with a search for lower electronic states, in the DFT code, 4 runs (176 to 177 atoms): 25 to 46 s each on one H200.", "r²SCAN relaxation (176 atoms): 280 s on 16 vCPUs (AMD EPYC).", "r²SCAN relaxation, 5 runs (176 to 177 atoms): 11 to 17 s each on one H200."]}